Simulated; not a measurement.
{"formula": "CsSbO(OH)4", "space_group": "P-1", "property": "elastic stiffness", "method": {"name": "r²SCAN, from the stresses under strains of about 1% with the atoms relaxed, at 0 K", "program": "dft", "known_error": "In our tests of r²SCAN on semiconductors and insulators without moments, the bulk modulus was typically 6% from the measured one (167 crystals), and the shear modulus 4%, mostly too high (57)."}, "notes": ["The constants are the independent ones, in Voigt's notation, with x along a and y in the plane of a and b.", "The first three moduli are a polycrystal's, as Hill's means of Reuss's and Voigt's bounds, and they give the sound speeds and the Debye temperature. The hydrostatic bulk modulus is a single crystal's, in the limit of zero pressure. The minimum conductivity is Cahill's estimate of what vibrations alone would carry in the same solid fully disordered, at high temperature, and isn't the crystal's.", "An elastically stable crystal can still have unstable vibrations.", "The values leave out spin–orbit coupling.", "The remaining notes are on the crystal's structure and ground state.", "The gap in r²SCAN is typically 20 to 30% too narrow, by our tests."], "values": {"bulk_modulus_GPa": 27.1, "shear_modulus_GPa": 10.2, "young_modulus_GPa": 27.2, "poisson_ratio": 0.33, "elastically_stable": true, "elastic_constants_GPa": {"C11": 33.2, "C12": 18.8, "C13": 17.4, "C22": 47.4, "C23": 23.3, "C33": 62.7, "C44": 9.6, "C55": 11.8, "C66": 7.0, "C14": -0.5, "C15": 0.3, "C16": 1.8, "C24": -1.4, "C25": 1.8, "C26": 4.0, "C34": -7.8, "C35": -3.9, "C36": 5.1, "C45": 0.8, "C46": -1.0, "C56": 2.1}, "density_g_per_cm3": 4.08, "hydrostatic_bulk_modulus_GPa": 25.1, "bulk_modulus_bounds_GPa": [25.1, 29.1], "shear_modulus_bounds_GPa": [9.2, 11.3], "universal_anisotropy_index": 1.3, "bulk_over_shear_modulus": 2.66, "young_moduli_along_x_y_z_GPa": [24.3, 32.4, 40.4], "linear_compressibilities_along_x_y_z_per_TPa": [20.7, 9.97, 9.12], "longitudinal_sound_speed_km_per_s": 3.16, "transverse_sound_speed_km_per_s": 1.58, "mean_sound_speed_km_per_s": 1.77, "debye_temperature_K": 227, "minimum_lattice_thermal_conductivity_W_per_m_K": 0.65}, "structure": {"cell": {"a": 6.514, "b": 6.559, "c": 7.506, "alpha": 90.54, "beta": 109.49, "gamma": 112.58}, "sites": [["Cs", "2i", 0.1684, 0.0159, 0.2868], ["Sb", "2i", 0.4603, 0.6332, 0.1423], ["O", "2i", 0.2212, 0.5579, 0.2667], ["O", "2i", 0.2477, 0.7308, 0.9358], ["O", "2i", 0.3158, 0.3251, 0.9959], ["O", "2i", 0.3321, 0.4541, 0.6331], ["O", "2i", 0.3679, 0.0573, 0.7222], ["H", "2i", 0.0833, 0.6171, 0.8752], ["H", "2i", 0.2792, 0.5216, 0.3956], ["H", "2i", 0.2733, 0.5435, 0.6886], ["H", "2i", 0.3399, 0.9484, 0.8103]], "relaxed_in": "r²SCAN", "starting_structure": "a calculated one from the Materials Project"}, "ground_state": {"method": "r²SCAN", "program": "dft", "energy_above_hull_meV_per_atom": 0, "magnetic_order": "none"}, "run_times": {"this_property": ["r²SCAN relaxation in a fixed cell for the elastic constants, 13 runs (22 atoms, 80 k-points): from 10 s (3 steps) to 30 s (6 steps) on 16 vCPUs, summing to 4.2 min."]}}